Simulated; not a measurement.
{"formula": "ScNi2Au", "space_group": "P4/mmm", "property": "relaxed structure and formation energy", "method": {"name": "r²SCAN", "program": "our DFT code", "known_error": "On alloys and other crystals with few anions or none in our tests, it missed measured formation enthalpies by 0.05 eV per atom and volumes by 1.5% on average. Its competing phases and elements may have used any of our builds. Put on one zero, their energies agreed within 0.13 meV per atom in nine of ten, but about one magnetic run in fifty ended in another state."}, "notes": ["A learned potential took the relaxation's first steps, and DFT finished it. No distortion of lower symmetry was looked for, except any that an order of spins or orbitals brings, so the crystal may be unstable against one.", "The values with spin–orbit coupling rest on a further run, with no atom moved. All the others leave it out. In our tests on six compounds, our DFT code and VASP differed by 0.01 eV per atom on average in the coupling's effect on the formation energy.", "The hull is built from a list of measured and predicted phases of these elements, in the same method. Most of those were relaxed by a learned potential and then loosely by DFT, which in a few left the potential's cell as it was.", "In our tests the cohesive energies of 22 transition metals missed by 0.4 eV per atom on average, and a compound carries its elements' errors in proportion.", "The states at the Fermi level are averaged over about 0.1 eV.", "The formation energy is relative to hcp Sc (ferromagnetic in r²SCAN, unlike the real metal; the moments lower that metal by about 40 meV per Sc atom), ferromagnetic fcc Ni and fcc Au.", "Our list of phases has no other structure of this formula, so none was compared."], "structure": {"cell": {"a": 3.923, "c": 3.659}, "sites": [["Sc", "1a", 0, 0, 0], ["Ni", "2e", 0, 0.5, 0.5], ["Au", "1c", 0.5, 0.5, 0]], "relaxed_in": "r²SCAN", "before_relaxation": {"source": "a guess, made by putting other elements into a known structure and scaling its cell", "space_group": "P4/mmm", "cell": {"a": 3.975, "c": 3.684}, "sites": [["Sc", "1a", 0, 0, 0], ["Ni", "2e", 0, 0.5, 0.5], ["Au", "1c", 0.5, 0.5, 0]]}}, "values": {"formation_energy_eV_per_atom": -0.479, "energy_above_hull_meV_per_atom": 63, "cohesive_energy_eV_per_atom": 4.67, "band_gap_eV": 0.0, "states_at_fermi_level_per_eV_per_atom": 0.2, "unenhanced_sommerfeld_coefficient_mJ_per_K2_per_mol_of_atoms": 0.46, "density_g_per_cm3": 10.59, "volume_Å3_per_atom": 14.08, "magnetic_order": "none", "formation_energy_with_spin_orbit_eV_per_atom": -0.501, "band_gap_with_spin_orbit_eV": 0.0, "states_at_fermi_level_with_spin_orbit_per_eV_per_atom": 0.17, "dimensions_of_bonding": 3, "is_polar": false, "nearest_neighbours_Å": {"Ni–Au": 2.68, "Sc–Ni": 2.68}, "neighbours": {"Sc": "8 Ni at 2.68 Å and 4 Au at 2.77 Å [cuboctahedron]", "Ni": "4 Sc at 2.68 Å, 4 Au at 2.68 Å and 4 Ni at 2.77 Å [cuboctahedron]", "Au": "8 Ni at 2.68 Å and 4 Sc at 2.77 Å [cuboctahedron]"}, "shortest_distances_of_other_pairs_Å": {"Sc–Sc": 3.66, "Au–Au": 3.66}, "lowest_mixture_of_other_formulas": [{"formula": "Sc3Ni8Au", "space_group": "R3m", "share_of_atoms": 0.5, "formation_energy_eV_per_atom": -0.458, "structure_is_from": "OQMD"}, {"formula": "ScAu2", "space_group": "I4/mmm", "share_of_atoms": 0.25, "formation_energy_eV_per_atom": -0.874, "structure_is_from": "the Materials Project"}, {"formula": "ScNi4Au", "space_group": "F-43m", "share_of_atoms": 0.25, "formation_energy_eV_per_atom": -0.376, "structure_is_from": "the Materials Project"}], "energy_above_that_mixture_meV_per_atom": 63}, "notes_on_the_results": {"notes": ["No lower state came from starting with parallel spins.", "Its electrons could fill whole bands, but these overlap the next by at least 1.81 eV."]}, "run_times": {"relaxation_and_ground_state": ["The learned potential PET-OMat, first guess at the structure, which DFT may not use (4 atoms): 11 s on 4 vCPUs (AMD EPYC).", "Our DFT code, r²SCAN single point, 4 runs (4 atoms): from 6 s (588 k-points, light settings) to 9 s (588 k-points, spin-polarised, light settings) on 4 vCPUs (AMD EPYC), summing to 28 s.", "Our DFT code, r²SCAN relaxation (4 atoms, 640 k-points, 5 steps): 9 s on 4 vCPUs (AMD EPYC).", "Our DFT code, r²SCAN relaxation (4 atoms, 3,718 k-points, 4 steps): 11 s on 16 vCPUs (AMD EPYC).", "Our DFT code, r²SCAN single point with band energies (4 atoms, 768 k-points, bands at 333 k-points): 10 s on 4 vCPUs (AMD EPYC).", "Our DFT code, r²SCAN single point with density of states (4 atoms, 2,662 k-points): 17 s on 4 vCPUs (AMD EPYC).", "Our DFT code, r²SCAN+SOC single point with density of states (4 atoms, 2,662 k-points): 16 s on 16 vCPUs (AMD EPYC).", "Together these used 12 vCPU-minutes."]}}